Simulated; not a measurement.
{"fragment": "SiH3SiHSiH3", "formula": "Si3H7", "covered_by": "CO*, 6 in the cell, or 5.7 a nm²", "face": "δ-Ni₂Si(100)", "about": "Part of a network of reactions for the thermal atomic layer deposition of Ni2Si on itself. The slab was cut from the crystal at rev-vdW-DF2's lattice (a = 5.016, b = 3.715, c = 7.040 Å), and is 6.9 Å thick, with its lowest 44% of atoms held and Ni outermost. In rev-vdW-DF2 it had the lowest surface energy, by only 1 to 3%, of 57 endings of 9 low-index faces that aren't polar, each in its smallest cell, at chemical potentials midway between those of the film's equilibria with its two neighbouring solids. In rev-vdW-DF2's tests of this slab with Cl, CO and an adatom, a finer k-mesh than the energies' moved an energy of adsorption by up to 0.007 eV (0.5%), a wider cell (where the site was the same) by 0.009 eV (0.7%), and more held layers by 0.07 eV (5.0%), where the percentages are of those energies' mean size. The film is taken to be this form of the crystal, though it may grow in another, or be amorphous.", "method": "Plane-wave PAW DFT in our DFT code. rev-vdW-DF2 made the structures and vibrations, from starts that learned potentials proposed, and r²SCAN+rVV10, optB88-vdW and RPBE are single points on those structures. optB88-vdW is close kin to rev-vdW-DF2, so their agreement shows little. RPBE has no dispersion, so it binds large fragments too weakly, to the slab and to each other. A star marks what is adsorbed. Energies are electronic, with no zero-point energy unless they say so. PET-MAD ran with D3 dispersion. The slab is Ni48Si24, with its lowest 32 atoms held, in a cell of 1.05 nm² by 25 Å, with a dipole correction. Its k-mesh is 2×2 shifted for structures and 3×3 for energies, which are extrapolated from a Gaussian smearing of 0.2 eV. Each energy had a search for lower electronic states. rev-vdW-DF2's also tested for a magnet, and the other methods have spin only where it found one. In a bond or a structure the slab's atoms are marked (s) and the layer's (l), and z is from the slab's highest atom under the layer alone. Atoms count as bonded within 1.22 times the sum of their covalent radii plus 0.1 Å, and hollows of different stacking aren't told apart. Wavenumbers are with the slab held still, so by the reduced mass the stretch of a bond to one of its atoms is too low, by up to about half where that atom is much the lighter. The layer is held still too, so the stretch of a heavy atom's bond to one of its light atoms can be several times too low. The layer's copies are spectators, and whatever the equation names is added to them. Every structure has that same count, which stay whole on the slab but are arranged anew, and its energy is taken against the layer alone, as its own search arranged it, which needn't be the lowest way. What is added can squeeze the spectators into the rest of a small cell, which can cost more than on a wide face at this coverage. Only a metal atom that is added, bare or in a complex, may bond to spectators, and not if one of its ligands is their like. Any other bond to one counts as another species, and so as another step. Whether such a layer would form, or last at a process's temperature, isn't tested here.", "the_layer_alone_in_rev-vdW-DF2": {"copies_by_their_bonds": {"C to 1 Ni": 6}}, "known_errors": ["Against 9 binding energies of H, O and small molecules on Ru, Rh and Ir, derived from measurements, the mean absolute error was 0.33 eV (29% of the mean size) in rev-vdW-DF2, 0.49 (43%) in r²SCAN+rVV10, 0.33 (29%) in optB88-vdW and 0.29 (25%) in RPBE. In rev-vdW-DF2, all of them were too strong. RPBE's error is mostly that of NH₃ and two alkanes, which it binds too weakly or not at all. In rev-vdW-DF2, 7 differences between them of over 0.2 eV (0.61 on average) were 25% off, and 100% had the right sign. So rev-vdW-DF2 missed our pass mark (0.2 eV and 25%, with differences under 50% off and 85% right in sign). Trends between faces are barely tested. No measured case had a halogen, a precursor or a large ligand, or was on Mo or a compound.", "That check is of clean faces. Among spectators only two values were checked, water's binding among O on Ru and CO's barrier to burning among O on Rh (with 0.44 of a layer, against the measured 0.5), and the mean absolute error was 0.18 eV (20% of the mean size) in rev-vdW-DF2, 0.33 (37%) in r²SCAN+rVV10, 0.18 (21%) in optB88-vdW and 0.27 (30%) in RPBE. These are too few for a pass.", "A lower arrangement may exist. A fragment that is no step's reactant has seldom had such a start.", "Of 161 random states and tops on covered faces, a search twice as long from another seed found one lower by over 0.1 eV for 29 (18%), by 1.12 eV at most, and only a higher one for 25. It found one for 1 of the 2 that had none.", "In 14 random cases with no spin in the narrower cells, VASP's r²SCAN+rVV10 gave the saddles' heights over their two ends within 0.008 eV of this program's on average (1.0% of their mean size), and 0.04 eV at worst."], "search": "The learned potential PET-MAD relaxed 64 starts, and then 32 changes to the lowest. One more had DFT's state on the clean face, held while the spectators settled. Some were set aside, as it broke up (16 starts); it bonded to a spectator (13 starts). Another learned potential relaxed the lowest again. DFT relaxed 6 of the proposed structures.", "reaction": "3 SiH4(g) → SiH3SiHSiH3* + 2.5 H2(g)", "its_energy_eV": {"covered": {"rev-vdW-DF2": -1.67, "r²SCAN+rVV10": -1.92, "optB88-vdW": -1.53, "RPBE": 0.1, "range": "2.02 eV, 155% of their mean size (0.39 eV without RPBE)", "signs": "differ, but only by RPBE's"}, "clean": {"rev-vdW-DF2": -3.85, "r²SCAN+rVV10": -4.4, "optB88-vdW": -3.27, "RPBE": -2.5}}, "rise_from_the_clean_face_eV": {"rev-vdW-DF2": 2.18, "r²SCAN+rVV10": 2.48, "optB88-vdW": 1.74, "RPBE": 2.6, "range": "0.86 eV, 38% of their mean size (0.74 eV without RPBE)", "signs": "agree"}, "in_rev-vdW-DF2": {"bonded": "Si to 1 Ni (×2); H to 1 Ni; Si to 3 Ni and 1 Si", "bonded_on_the_clean_face": "Si to 3 Ni; H to 1 Ni (×4); Si to 3 Ni and 3 Si; Si to 2 Ni", "bonds_to_the_slab_Å": {"Si1–Ni(s)": [2.41], "H2–Ni(s)": [1.68], "Si5–Ni(s)": [2.22, 2.41, 2.47], "Si5–Si(s)": [2.91], "Si7–Ni(s)": [2.31]}, "own_bonds_Å": {"Si1–H2": 1.59, "Si1–H3": 1.49, "Si1–H4": 1.49, "Si1–Si5": 2.33, "Si5–H6": 1.5, "Si5–Si7": 2.73, "Si7–H8": 1.51, "Si7–H9": 1.49, "Si7–H10": 1.49}, "bader_charge_e": 0.48, "bader_charges_e": {"Si1": 1.86, "Si5": 0.92, "Si7": 2.03}, "work_function_eV": {"the_layer_alone": 5.7, "with_it": 5.38}, "wavenumbers_cm-1": "93 109 125 134 194 221 245 259 274 364 447 466 472 505 538 617 727 766 851 904 909 926 1215 1626 2072 2108 2142 2165 2176 2204", "to_the_nearest_spectators_Å": ["H6–C(l) 2.66", "H6–C(l) 2.78", "H2–C(l) 2.85"], "structure_Å": "Si1 0.00 0.00 2.44; H2 -0.58 1.11 1.46; H3 1.02 0.70 3.26; H4 -1.19 -0.41 3.23; Si5 0.65 -1.75 1.05; H6 -0.28 -2.83 1.50; Si7 2.75 -3.06 2.21; H8 1.89 -2.53 3.33; H9 2.54 -4.54 2.24; H10 4.14 -2.72 2.61; Ni(s) -0.14 0.30 0.06; Ni(s) 0.56 -1.66 -1.41; Si(s) 1.09 -3.91 -0.85; Ni(s) 2.54 -2.32 0.02; C(l) -0.31 -5.49 1.38; C(l) -3.06 -2.72 1.39; C(l) -3.05 2.50 1.70"}, "doubts": ["Some of these results are doubtful; see the notes after them."], "notes_on_the_results": {"doubts": ["SiH3SiHSiH3* on the clean face is 0.74 eV higher in rev-vdW-DF2 in the lowest pose found with no bond past the usual limit.", "In rev-vdW-DF2 1 of 7 starts of SiH3SiHSiH3* on the clean face didn't stay as they were. The lowest of those became 2 SiH3* + SiH*, 0.01 eV above the given state, which may be short-lived."]}, "run_times": ["a search for a fragment's layers with the learned potential PET-MAD (112 atoms): 4,357 s on 16 vCPUs (AMD EPYC).", "anneals by molecular dynamics, and relaxations with a learned potential, and not DFT (84 atoms): 110 s on one shared H100.", "relaxations with a learned potential, and not DFT, 2 runs (84 to 94 atoms): 2 to 3 s each on one shared H100.", "rev-vdW-DF2 relaxation of a slab in our DFT code, 11 runs (84 to 94 atoms): 102 to 355 s each on 16 vCPUs (AMD EPYC, Intel Xeon).", "rev-vdW-DF2 single point on a slab in our DFT code, with a search for lower electronic states, 4 runs (84 to 94 atoms): 28 to 863 s each on 16 vCPUs (AMD EPYC, Intel Xeon).", "a search for a fragment's poses with the learned potential PET-MAD (82 atoms): 769 s on 16 vCPUs (AMD EPYC).", "a search for a fragment's poses among spectators with the learned potential PET-MAD (94 atoms): 384 s on 16 vCPUs (AMD EPYC).", "a search for spectators' places around a held fragment with the learned potential PET-MAD (94 atoms): 236 s on 16 vCPUs (Intel Xeon).", "r²SCAN+rVV10 single point on a slab in our DFT code, with a search for lower electronic states, 2 runs (84 to 94 atoms): 135 to 256 s each on 16 vCPUs (AMD EPYC, Intel Xeon).", "optB88-vdW single point on a slab in our DFT code, with a search for lower electronic states, 2 runs (84 to 94 atoms): 61 to 115 s each on 16 vCPUs (AMD EPYC, Intel Xeon).", "RPBE single point on a slab in our DFT code, with a search for lower electronic states, 2 runs (84 to 94 atoms): 32 to 87 s each on 16 vCPUs (AMD EPYC, Intel Xeon).", "rev-vdW-DF2 force constants of an adsorbate by finite differences in our DFT code, 2 runs (94 atoms): 355 to 1,035 s each on 16 vCPUs (AMD EPYC, Intel Xeon)."]}